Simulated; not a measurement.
{"formula": "Ce2W3O12", "space_group": "C2/c", "property": "relaxed structure and formation energy", "method": {"name": "r²SCAN+U (U = 1 eV on Ce and 3 eV on W)", "program": "dft", "known_error": "On oxides and halides of Ce and uranium in our tests, it missed measured formation enthalpies by 0.04 eV per atom on average."}, "notes": ["A learned potential took the relaxation's first steps, and DFT finished it. No distortion of lower symmetry was looked for, except any that an order of spins or orbitals brings, so the crystal may be unstable against one.", "The values with spin–orbit coupling rest on a further run, with no atom moved and the spins started along c. All the others leave it out.", "The hull is built from a list of measured and predicted phases of these elements, in the same method. Most of those were relaxed by a learned potential and then loosely by DFT, which in a few left the potential's cell as it was.", "The energies of the metals with a U, and of O₂, F₂ and Cl₂, each have a shift that is fitted to measured formation enthalpies.", "A label such as W1 counts that element's sites, in the structure's order.", "The formation energy is relative to Ce's fitted energy, W's fitted energy and O₂'s fitted energy.", "Our list of phases has no other structure of this formula, so none was compared.", "The electrons with a U may settle in several states, and this is the lowest that a search found in this cell. The moment on Ce is the spin alone, without the orbital moment, which opposes the spin and is usually larger.", "The formation energy isn't corrected for spin–orbit coupling.", "In our tests on UO₂, CeO₂ and CeF₃, the gap in r²SCAN+U was about 1 to 3 eV too narrow (against the measured gaps in Chen and Kaltsoyannis, J. Phys. Chem. C 126, 11426, 2022; Lukens et al., Chemical Science, 2023; and Itoh et al., Journal of Luminescence, 2009).", "r²SCAN+U can choose the wrong magnetic order, or give one to a crystal that really has none."], "caution": "Some of these results are doubtful; see the notes after them.", "values": {"formation_energy_eV_per_atom": -2.792, "energy_above_hull_meV_per_atom": 0, "band_gap_eV": 1.57, "gap_is_direct": true, "least_direct_gap_eV": 1.57, "density_g_per_cm3": 6.69, "volume_Å3_per_atom": 14.94, "magnetic_order": "ferromagnetic", "kind_of_order_is_decided_in_this_method": false, "net_moment_μB_per_formula_unit": 2.0, "band_gap_with_spin_orbit_eV": 1.5, "dimensions_of_bonding": 3, "is_polar": false, "nearest_neighbours_Å": {"W–O": 1.75, "Ce–O": 2.4}, "neighbours": {"Ce": "8 O at 2.40 to 2.55 Å", "W1": "4 O (2 at 1.76 and 2 at 1.81 Å) [WO₄ tetrahedron, angles 105 to 120°]", "W2": "5 O (4 at 1.75 to 1.90 and 1 at 2.13 Å) [distorted WO₅ square pyramid]", "O1 and O2": "1 W at 1.81 to 1.84 Å and 2 Ce at 2.43 to 2.55 Å", "O3": "2 W at 1.90 and 2.13 Å (108° apart) and 1 Ce at 2.48 Å", "O4, O5 and O6": "1 W at 1.75 to 1.79 Å and 1 Ce at 2.40 to 2.53 Å"}, "shortest_distances_of_other_pairs_Å": {"W–W": 3.26, "Ce–W": 3.73}, "lowest_mixture_of_other_formulas": [{"formula": "Ce2W2O9", "space_group": "P-1", "share_of_atoms": 0.765, "formation_energy_eV_per_atom": -2.968, "structure_is_by_analogy": true}, {"formula": "WO3", "space_group": "Pbcn", "share_of_atoms": 0.235, "formation_energy_eV_per_atom": -2.2, "structure_is_from": "the Materials Project"}], "energy_above_that_mixture_meV_per_atom": -5}, "measured": ["Measured at an unlisted temperature: a = 7.813 Å, b = 11.720 Å, c = 11.580 Å and β = 109.36° (Zeitschrift für Naturforschung B 50, 1513, 1995; COD 2002721). The relaxed volume is 1.6% larger. In the measured cell, the relaxed fractional coordinates put every atom within 0.06 Å of its measured place.", "Measured: density 6.77 g/cm³ (298 K).", "Measured: density 6.77 g/cm³ (monoclinic).", "Measured: formation enthalpy -4694 kJ/mol.", "Measured: formation enthalpy -4694 kJ/mol, or -2.862 eV/atom.", "Measured: volume 14.71 Å³/atom (diffraction)."], "structure": {"cell": {"a": 7.872, "b": 11.754, "c": 11.659, "beta": 109.66}, "sites": [["Ce", "8f", 0.1802, 0.1267, 0.0955], ["W", "4e", 0, 0.8827, 0.25], ["W", "8f", 0.1543, 0.3543, 0.5472], ["O", "8f", 0.0127, 0.0404, 0.8871], ["O", "8f", 0.0689, 0.3003, 0.9603], ["O", "8f", 0.1164, 0.2127, 0.4268], ["O", "8f", 0.1364, 0.4627, 0.4412], ["O", "8f", 0.192, 0.2044, 0.7805], ["O", "8f", 0.2229, 0.423, 0.6924]], "relaxed_in": "r²SCAN+U (U = 1 eV on Ce and 3 eV on W)", "before_relaxation": {"source": "a measured one from the Crystallography Open Database", "space_group": "C2/c", "cell": {"a": 7.813, "b": 11.72, "c": 11.58, "beta": 109.36}, "sites": [["Ce", "8f", 0.1788, 0.1266, 0.0951], ["W", "4e", 0, 0.8816, 0.25], ["W", "8f", 0.1543, 0.3547, 0.5479], ["O", "8f", 0.0129, 0.0404, 0.8874], ["O", "8f", 0.0717, 0.3008, 0.962], ["O", "8f", 0.117, 0.2142, 0.4236], ["O", "8f", 0.1383, 0.463, 0.4402], ["O", "8f", 0.1915, 0.2056, 0.7781], ["O", "8f", 0.2184, 0.4265, 0.6915]]}}, "notes_on_the_results": {"notes": ["The lowest orders that were compared lie within 1 meV per magnetic atom of each other, so in this method the crystal would order only below about 10 K, if at all, unless other pairs of spins couple more strongly.", "Through its 8 O, Ce shares edges with 2 Ce and 1 W, and corners with 7 W. Through its 4 O, W1 shares corners with 6 Ce. Through its 5 O, W2 shares edges with 1 Ce and 1 W, and corners with 4 Ce.", "The relaxed crystal is itself among the listed phases, one from the Materials Project, and the Materials Project or the COD lists a sample in its space group.", "The magnetic order is undecided, since the lowest states are too close to rank with confidence.", "Occupations of the f and d shells' natural orbitals, out of 1 for each spin, with U = 1 eV on Ce and 3 eV on W: Ce, majority 0.99, 0.02 × 3, 0.01 × 3 and minority 0.02 × 2, 0.01 × 5; W1, 0.38 × 2, 0.37, 0.36, 0.35 in both spins; W2, 0.39, 0.38, 0.37, 0.36, 0.32 in both spins.", "The band gap is direct, at Γ. Both edges of the gap belong to the majority spin."]}, "run_times": {"relaxation_and_ground_state": ["The learned potential PET-MAD, first guess at the structure, which DFT may not use (34 atoms): 16 s on 4 vCPUs (AMD EPYC).", "r²SCAN+U single point, 14 runs (spin-polarised): from 22 s (34 atoms, 18 k-points, light settings) to 5.9 min (34 atoms, 96 k-points) on 16 vCPUs (AMD EPYC), summing to 17 min.", "r²SCAN+U single point, 4 runs (34 atoms): from 42 s to 2.0 min (both of those: 12 k-points, spin-polarised, light settings) on 4 vCPUs, summing to 5.7 min.", "r²SCAN+U single point, 2 runs (34 atoms, 96 k-points, spin-polarised): 27 to 45 s each on one H100 GPU.", "r²SCAN+U search for the lowest filling of the orbitals, 2 runs (34 atoms, 9 k-points, spin-polarised, light settings): 87 s to 2.0 min each on 4 vCPUs (AMD EPYC).", "r²SCAN+U relaxation (34 atoms, 24 k-points, spin-polarised, 10 steps): 19 min on 4 vCPUs (AMD EPYC).", "r²SCAN+U single point with band energies, 3 runs (34 atoms, spin-polarised): from 52 s (12 k-points, bands at 14 k-points) to 2.9 min (96 k-points, bands at 77 k-points) on 16 vCPUs (AMD EPYC), summing to 5.3 min.", "r²SCAN+U+SOC single point with band energies (34 atoms, 12 k-points, bands at 14 k-points): 6.8 min on 16 vCPUs (AMD EPYC).", "Together these used 9.7 vCPU-hours and 71 s of an H100."]}}